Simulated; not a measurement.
{"formula": "MnB2", "space_group": "P6/mmm", "property": "sound speeds, the Debye temperature, and rough estimates of the thermal conductivity", "method": {"name": "Christoffel's equation for sound, starting from the crystal as relaxed in r²SCAN+rVV10", "program": "dft", "run_in": "r²SCAN+rVV10", "by_quantity": ["Debye temperature, longitudinal speed of sound, transverse speed of sound: r²SCAN+rVV10, from the elastic constants"], "in_general": "The elastic constants, from strained cells in the ground state's own method, give the speeds and the Debye temperature. Cahill's model gives the conductivity of a glass, and Slack's formula a rough one for the crystal, with no scattering calculated and the anharmonicity guessed from Poisson's ratio. In our test on 51 measured crystals, with r²SCAN's elastic constants, Slack's was typically off by a factor of 2.6, either way. The ground state's own program gives the stresses. Our own scripts fit the elastic constants to them, and apply the published formulas."}, "structure": {"cell": {"a": 3.002, "c": 3.008}, "sites": [["Mn", "1a", 0, 0, 0], ["B", "2d", "1/3", "2/3", 0.5]], "relaxed_in": "r²SCAN+rVV10", "starting_structure": "a measured one from the Crystallography Open Database"}, "values": {"longitudinal_sound_speed_of_a_polycrystal_in_km/s": 8.87, "shear_sound_speed_of_a_polycrystal_in_km/s": 5.59, "Debye_mean_of_the_sound_speeds_in_km/s": 6.07, "highest_sound_speed_in_any_direction_in_km/s": 10.18, "lowest_sound_speed_in_any_direction_in_km/s": 4.89, "acoustic_impedance_of_a_polycrystal_in_MRayl": 48.0, "Debye_temperature_from_the_elastic_constants_in_K": 910, "least_lattice_thermal_conductivity_at_300_K_by_Cahill's_model_in_W/(m_K)": 1.82, "lattice_thermal_conductivity_at_300_K_by_Slack's_formula_in_W/(m_K)": null}, "notes_on_the_results": {"notes": ["Sound, from the elastic constants by the DFT code's r²SCAN+rVV10: in a polycrystal 8.87 km/s lengthwise and 5.59 in shear, from a bulk modulus of 201 GPa, a shear modulus of 169 GPa and a density of 5.42 g/cm³. Its acoustic impedance is 48.0 MRayl.", "The three waves' speeds in km/s are 10.18, 6.41 and 4.89 along a; 7.51, 4.89 and 4.89 along c. Over all directions they range from 4.89 to 10.18.", "Debye temperature: 910 K, from a mean speed of 6.07 km/s, which is over the single crystal's directions and weights the slowest waves most.", "Cahill's model gives 1.82 W/(m K) at 300 K for the conductivity that its lattice would have as a glass, which is roughly the least that it could have.", "In r²SCAN+rVV10 it is a metal, whose electrons carry and scatter heat, so Slack's estimate is left out."]}, "run_times": {"this_calculation": ["r²SCAN+rVV10 relaxation in a fixed cell for the elastic constants, 5 runs (6 atoms, 5,324 k-points, spin-polarised): from 8 s (1 step) to 43 s (3 steps) on 16 vCPUs, summing to 2.2 min."]}}